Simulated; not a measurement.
{"property": "energy of a planar fault", "host": "SiC", "host_structure": "4H", "fault": "quadruple Shockley stacking fault (4,4) on (0 0 0 1)", "series": ["The quadruple Shockley stacking fault (4,4) on (0 0 0 1) in 4H crystals", "Planar faults in 4H-SiC"], "definition": "The energy is the excess over the perfect crystal, for each unit of the fault's area. The fault's numbers are Zhdanov's, counted towards the Si face. A negative energy means that the faulted crystal lies below the perfect one.", "method": "r²SCAN, with plane waves and PAW, in a periodic cell of 48 atoms with no vacuum, and one fault in its 60 Å. The stacking defines the structure, so none was searched for. The atoms and the cell relaxed along the normal, keeping the threefold symmetry. The plane waves faded out smoothly about a cutoff of 390 eV, with Gaussian smearing of 0.01 eV, and energies are taken to zero width. It was relaxed on 9×9×1 k-points, and its energy is on 15×15×1. The DFT code's search for lower electronic states ran on each final structure, and included magnetic ones. HSE06, PBEsol and LDA repeated it as single points on r²SCAN's structures, at 390, 390 and 390 eV. The structures were scaled by 1.000 for PBEsol and 0.994 for LDA, which brings the pure host to that functional's own volume. HSE06 took the coarser mesh, and its energies add r²SCAN's change from that to the finer one. TASK gave band edges alone. There is no spin–orbit coupling, and no vibration or temperature. Neighbours are listed out to 2.30 Å, or to 1.22 times the nearest one's distance if that is more.", "known_errors": "Against measured intrinsic, I2 and single Shockley faults in 20 semiconductors, the median error was 10% (6 mJ/m²) in r²SCAN, 11% in HSE06, 18% in PBEsol and 29% in LDA. r²SCAN missed by a factor of 1.7 to 4.6 in ZnO, where it was low, and in GaN, InN, BeO, ZnS and ZnSe, where it was high. Other stackings' energies weren't checked. Cells half as long again moved 14 faults' energies by 1.2 mJ/m² (0.5%) on average, and at most by 9 (2.5%).", "fault_energy_mJ_per_m2": {"r2SCAN": -3.1, "HSE06": 7.2, "PBEsol": 15.8, "LDA": 14.5}, "agreement": "The methods disagree on the sign. They span 18.9, or 186% of their mean size.", "beyond_DFT": {"about": "The random-phase approximation on r²SCAN's orbitals, in the DFT code, for unrelaxed and evenly spaced layers in a cell of 24 atoms, on 11×11×1 k-points, at 570 eV with screening to 300. The estimate adds its difference from r²SCAN there to r²SCAN's relaxed energy. On 19 measured faults such estimates had a median error of 16% (4 mJ/m²), against about 10% for r²SCAN.", "in_that_cell_mJ_per_m2": {"r2SCAN": -4.6, "RPA": -14.0}, "RPA_estimate_mJ_per_m2": -12.5}, "band_edges": {"about": "These are one-electron levels of the repeated cell, with no exciton. Each shift is from the perfect crystal's edge, aligned by the atoms' potentials midway between faults, and a narrowing over the gap means that the bands overlap. r²SCAN looked for the edges at the crystal's valleys and along lines of the plane's zone, and the other functionals took its best k-points, which are in the cell's first two reciprocal vectors. A share is a level's within 13 Å of a fault's middle, where 42% of the atoms lie. A level that the fault binds weakly or repels depends on the faults' spacing, and on the field that their steps of potential leave between them. A shift away from the gap comes from the repetition, and a lone fault has none. Against 12 measured falls of an exciton's energy at stacking faults, HSE06's narrowing had a median error of 23% (0.03 eV). It was within 15% for six of seven faults in 4H-SiC and 78% too large for the (4,1) fault, and 31 to 52% too small in GaN, ZnO and GaAs. Other boundaries' levels weren't checked. Cells half as long again moved five narrowings by 0.02 eV (14%) on average, and more than doubled 3C-SiC's, which is polar.", "HSE06": {"perfect_gap_eV": 3.139, "narrowing_eV": 0.52, "last_filled_level": {"shift_eV": 0.038, "share_near_a_fault": 0.4, "k_in_the_plane": [0.0, 0.0]}, "first_empty_level": {"shift_eV": -0.482, "share_near_a_fault": 0.98, "k_in_the_plane": [0.5, 0.0]}}, "r2SCAN": {"perfect_gap_eV": 2.607, "narrowing_eV": 0.499, "last_filled_level": {"shift_eV": 0.039, "share_near_a_fault": 0.42, "k_in_the_plane": [0.0, 0.0]}, "first_empty_level": {"shift_eV": -0.459, "share_near_a_fault": 0.98, "k_in_the_plane": [0.5, 0.0]}}, "TASK": {"perfect_gap_eV": 2.961, "narrowing_eV": 0.554, "last_filled_level": {"shift_eV": 0.048, "share_near_a_fault": 0.44, "k_in_the_plane": [0.0, 0.0]}, "first_empty_level": {"shift_eV": -0.506, "share_near_a_fault": 0.98, "k_in_the_plane": [0.5, 0.0]}}, "agreement_on_the_narrowing": "The methods agree on the sign. They span 0.055, or 10% of their mean size."}, "rise_in_an_electron's_potential_energy_across_the_fault_towards_the_cation_face_eV": {"r2SCAN": -0.257, "HSE06": -0.259, "PBEsol": -0.249, "LDA": -0.25}, "at_the_fault_r2SCAN": {"energy_for_each_cell_of_the_plane_meV": -1.6, "area_of_that_cell_ang2": 8.2, "on_the_coarser_mesh_mJ_per_m2": -3.1, "expansion_along_the_normal_ang": -0.015, "layers_by_cubic_or_hexagonal_stacking": "hchchchchccchccchchchchc", "nearest_inequivalent_atoms": [{"element": "C", "height_ang": -4.09, "stacking": "cubic", "neighbours_ang": "3 Si at 1.884, 1 Si at 1.889", "bader_charge_e": -2.89}, {"element": "Si", "height_ang": -3.47, "stacking": "cubic", "neighbours_ang": "3 C at 1.884, 1 C at 1.889", "bader_charge_e": 2.89}, {"element": "C", "height_ang": -1.58, "stacking": "cubic", "neighbours_ang": "4 Si at 1.887", "bader_charge_e": -2.89}, {"element": "Si", "height_ang": -0.95, "stacking": "hexagonal", "neighbours_ang": "3 C at 1.886, 1 C at 1.894", "bader_charge_e": 2.89}, {"element": "C", "height_ang": 0.95, "stacking": "hexagonal", "neighbours_ang": "3 Si at 1.883, 1 Si at 1.894", "bader_charge_e": -2.89}, {"element": "Si", "height_ang": 1.57, "stacking": "cubic", "neighbours_ang": "3 C at 1.883, 1 C at 1.889", "bader_charge_e": 2.9}, {"element": "C", "height_ang": 3.46, "stacking": "cubic", "neighbours_ang": "3 Si at 1.884, 1 Si at 1.889", "bader_charge_e": -2.89}, {"element": "Si", "height_ang": 4.09, "stacking": "cubic", "neighbours_ang": "3 C at 1.884, 1 C at 1.889", "bader_charge_e": 2.89}]}, "perfect_crystal_r2SCAN": {"space_group": "P6_3mc (186)", "unstrained_cell_to_which_the_indices_refer": {"a_ang": 3.078, "b_ang": 3.078, "c_ang": 10.076, "alpha": 90.0, "beta": 90.0, "gamma": 120.0}, "bulk_modulus_at_fixed_shape_and_sites_GPa": 227, "unstrained_gap_eV": 2.61, "atoms": [{"element": "C", "neighbours_ang": "3 Si at 1.883, 1 Si at 1.895", "bader_charge_e": -2.89}, {"element": "Si", "neighbours_ang": "3 C at 1.883, 1 C at 1.889", "bader_charge_e": 2.9}, {"element": "C", "neighbours_ang": "4 Si at 1.887", "bader_charge_e": -2.89}, {"element": "Si", "neighbours_ang": "3 C at 1.886, 1 C at 1.895", "bader_charge_e": 2.89}]}, "structure_r2SCAN": {"space_group": "P3m1 (156)", "cell_ang": [[3.078, 0.0, 0.0], [1.539, 2.665, 0.0], [0.0, 0.0, 60.444]], "atoms_ang": ["Si 0.000 0.000 0.008", "C 0.000 0.000 1.902", "Si 1.539 0.888 2.526", "C 1.539 0.888 4.414", "Si 3.078 1.777 5.046", "C 3.078 1.777 6.940", "Si 1.539 0.888 7.565", "C 1.539 0.888 9.453", "Si 0.000 0.000 10.084", "C 0.000 0.000 11.979", "Si 1.539 0.888 12.603", "C 1.539 0.888 14.491", "Si 3.078 1.777 15.123", "C 3.078 1.777 17.017", "Si 1.539 0.888 17.641", "C 1.539 0.888 19.529", "Si 0.000 0.000 20.161", "C 0.000 0.000 22.055", "Si 1.539 0.888 22.680", "C 1.539 0.888 24.568", "Si 3.078 1.777 25.195", "C 3.078 1.777 27.084", "Si 0.000 0.000 27.710", "C 0.000 0.000 29.599", "Si 1.539 0.888 30.230", "C 1.539 0.888 32.124", "Si 0.000 0.000 32.749", "C 0.000 0.000 34.637", "Si 3.078 1.777 35.264", "C 3.078 1.777 37.153", "Si 1.539 0.888 37.779", "C 1.539 0.888 39.668", "Si 0.000 0.000 40.299", "C 0.000 0.000 42.193", "Si 1.539 0.888 42.818", "C 1.539 0.888 44.706", "Si 3.078 1.777 45.337", "C 3.078 1.777 47.232", "Si 1.539 0.888 47.856", "C 1.539 0.888 49.744", "Si 0.000 0.000 50.376", "C 0.000 0.000 52.270", "Si 1.539 0.888 52.894", "C 1.539 0.888 54.782", "Si 3.078 1.777 55.414", "C 3.078 1.777 57.308", "Si 1.539 0.888 57.932", "C 1.539 0.888 59.820"]}, "run_times": ["r²SCAN relaxation of the perfect crystal, in the DFT code (8 atoms): 12 s on 8 vCPUs (AMD EPYC).", "r²SCAN relaxation of a fault, with single points of it and of the perfect crystal, in the DFT code (48 atoms): 68 s on 16 vCPUs (AMD EPYC).", "HSE06 single points on r²SCAN's structures, in the DFT code (48 atoms): 601 s on 16 vCPUs (AMD EPYC).", "PBEsol search for the perfect crystal's volume, in the DFT code (8 atoms): 4 s on 8 vCPUs (AMD EPYC).", "PBEsol single points on r²SCAN's structures, in the DFT code (48 atoms): 25 s on 16 vCPUs (AMD EPYC).", "LDA search for the perfect crystal's volume, in the DFT code (8 atoms): 5 s on 8 vCPUs (AMD EPYC).", "LDA single points on r²SCAN's structures, in the DFT code (48 atoms): 22 s on 16 vCPUs (AMD EPYC).", "TASK single points on r²SCAN's structures, in the DFT code (48 atoms): 53 s on 16 vCPUs (AMD EPYC).", "r²SCAN single points with the RPA's energy, on short unrelaxed cells, in the DFT code (24 atoms): 41 s on one H200."]}